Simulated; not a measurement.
{"formula": "BiSc6Se3", "space_group": "P2_1/m", "property": "relaxed structure and formation energy", "method": {"name": "r²SCAN", "program": "dft", "known_error": "On compounds other than oxides and halides in our tests, it missed measured formation enthalpies by 0.06 eV per atom and volumes by 1.6% on average. Its competing phases and elements may have used any of our builds. Put on one zero, their energies agreed within 0.13 meV per atom in nine of ten, but about one magnetic run in fifty ended in another state."}, "notes": ["A learned potential took the relaxation's first steps, and DFT finished it. No distortion of lower symmetry was looked for, except any that an order of spins or orbitals brings, so the crystal may be unstable against one.", "The values with spin–orbit coupling rest on a further run, with no atom moved. All the others leave it out.", "The hull is built from a list of measured and predicted phases of these elements, in the same method. Most of those were relaxed by a learned potential and then loosely by DFT, which in a few left the potential's cell as it was.", "In our tests the cohesive energies of 22 transition metals missed by 0.4 eV per atom on average, and a compound carries its elements' errors in proportion.", "Without spin–orbit coupling, which lowers free atoms of Tl, Pb, Bi and Po, the cohesive energy is too high.", "The states at the Fermi level are averaged over about 0.1 eV.", "A label such as Sc1 counts that element's sites, in the structure's order.", "Our list of phases has no other structure of this formula, so none was compared."], "values": {"formation_energy_eV_per_atom": -1.199, "energy_above_hull_meV_per_atom": 100, "cohesive_energy_eV_per_atom": 4.6, "band_gap_eV": 0.0, "states_at_fermi_level_per_eV_per_atom": 0.64, "unenhanced_sommerfeld_coefficient_mJ_per_K2_per_mol_of_atoms": 1.52, "density_g_per_cm3": 5.23, "volume_Å3_per_atom": 22.71, "magnetic_order": "none", "formation_energy_with_spin_orbit_eV_per_atom": -1.19, "band_gap_with_spin_orbit_eV": 0.0, "states_at_fermi_level_with_spin_orbit_per_eV_per_atom": 0.65, "dimensions_of_bonding": 3, "is_polar": false, "nearest_neighbours_Å": {"Sc–Se": 2.59, "Bi–Sc": 2.96}, "neighbours": {"Bi": "9 Sc at 2.96 to 3.45 Å", "Sc1": "2 Se at 2.64 Å (94° apart), 3 Bi (2 at 2.97 and 1 at 3.10 Å) and 7 Sc at 3.33 to 3.62 Å", "Sc2": "4 Se (1 at 2.70, 2 at 2.72 and 1 at 2.78 Å), 7 Sc at 3.32 to 3.75 Å and 1 Bi at 3.45 Å", "Sc3": "3 Se (2 at 2.61 and 1 at 2.78 Å) and 4 Sc (2 at 3.34, 1 at 3.52 and 1 at 3.55 Å)", "Sc4": "3 Se (1 at 2.59 and 2 at 2.71 Å), 2 Bi at 2.96 Å and 8 Sc at 3.32 to 3.71 Å", "Sc5": "3 Se (1 at 2.63 and 2 at 2.71 Å), 1 Bi at 3.26 Å and 6 Sc (3 at 3.52, 2 at 3.54 and 1 at 3.70 Å)", "Sc6": "3 Se (1 at 2.70 and 2 at 2.71 Å), 2 Bi at 2.97 Å and 8 Sc at 3.52 to 3.71 Å", "Se1": "6 Sc (2 at 2.70 and 4 at 2.71 Å) [SeSc₆ octahedron, angles 81 to 114°]", "Se2": "6 Sc (2 at 2.71, 2 at 2.72 and 2 at 2.78 Å) [SeSc₆ octahedron, angles 74 to 114°]", "Se3": "6 Sc at 2.59 to 2.64 Å [SeSc₆ octahedron, angles 84 to 97°]"}, "shortest_distances_of_other_pairs_Å": {"Bi–Bi": 3.87}, "lowest_mixture_of_other_formulas": [{"formula": "ScSe", "space_group": "P6_3/mmc", "share_of_atoms": 0.6, "formation_energy_eV_per_atom": -1.836, "structure_is_by_analogy": true}, {"formula": "Sc2Bi", "space_group": "P4/nmm", "share_of_atoms": 0.3, "formation_energy_eV_per_atom": -0.66, "structure_is_by_analogy": true}, {"formula": "Sc", "share_of_atoms": 0.1}], "energy_above_that_mixture_meV_per_atom": 100}, "structure": {"cell": {"a": 11.317, "b": 3.875, "c": 11.498, "beta": 115.76}, "sites": [["Bi", "2e", 0.0794, 0.25, 0.2261], ["Sc", "2e", 0.1002, 0.25, 0.9656], ["Sc", "2e", 0.363, 0.25, 0.5107], ["Sc", "2e", 0.4467, 0.25, 0.0857], ["Sc", "2e", 0.7121, 0.25, 0.7466], ["Sc", "2e", 0.7916, 0.25, 0.2269], ["Sc", "2e", 0.9314, 0.25, 0.5833], ["Se", "2e", 0.1754, 0.25, 0.5965], ["Se", "2e", 0.4741, 0.25, 0.3377], ["Se", "2e", 0.7248, 0.25, 0.977]], "relaxed_in": "r²SCAN", "before_relaxation": {"source": "a calculated one from the Alexandria database", "space_group": "P2_1/m", "cell": {"a": 11.288, "b": 3.892, "c": 11.551, "beta": 115.85}, "sites": [["Bi", "2e", 0.0803, 0.25, 0.2282], ["Sc", "2e", 0.1003, 0.25, 0.9661], ["Sc", "2e", 0.3633, 0.25, 0.5079], ["Sc", "2e", 0.4504, 0.25, 0.0883], ["Sc", "2e", 0.71, 0.25, 0.748], ["Sc", "2e", 0.7928, 0.25, 0.2288], ["Sc", "2e", 0.9302, 0.25, 0.5809], ["Se", "2e", 0.1767, 0.25, 0.5979], ["Se", "2e", 0.4769, 0.25, 0.3376], ["Se", "2e", 0.7233, 0.25, 0.979]]}}, "notes_on_the_results": {"notes": ["Through its 2 to 4 Se, each Sc shares edges with 1 to 3 Sc, and corners with 8 to 14 Sc (Sc–Se–Sc 74 to 178°). That count leaves out Bi.", "The formation energy is relative to rhombohedral Bi, hcp Sc (ferromagnetic in r²SCAN, unlike the real metal; the moments lower that metal by about 40 meV per Sc atom) and trigonal Se.", "The ScSe in the mixture lies 33 meV per atom below a measured form, which is in space group Fm-3m (COD 1537916).", "No lower state came from starting with parallel or opposed spins. The first, coarse run had moments, which died in the relaxation."]}, "run_times": {"relaxation_and_ground_state": ["The learned potential PET-MAD, first guess at the structure, which DFT may not use (20 atoms): 10 s on 4 vCPUs (AMD EPYC).", "r²SCAN single point, 6 runs (20 atoms): from 25 s (84 k-points, light settings) to 2.6 min (84 k-points, spin-polarised, light settings) on 4 vCPUs, summing to 7.6 min.", "r²SCAN single point, 6 runs (light settings): from 10 s (20 atoms, 84 k-points) to 2.9 min (40 atoms, 42 k-points, spin-polarised) on 16 vCPUs (AMD EPYC), summing to 7.0 min.", "r²SCAN single point (20 atoms, 210 k-points): 3 s on one H100 GPU.", "r²SCAN relaxation, 2 runs (20 atoms, 90 k-points, spin-polarised, 6 steps): 64 to 89 s each on 16 vCPUs (AMD EPYC).", "r²SCAN single point with band energies (20 atoms, 96 k-points, bands at 165 k-points): 84 s on 4 vCPUs (AMD EPYC 9R45).", "r²SCAN single point with density of states (20 atoms, 48 k-points, 384-point k-mesh for the density of states): 41 s on 16 vCPUs (Intel Xeon).", "r²SCAN+SOC single point with density of states (20 atoms, 48 k-points, 384-point k-mesh for the density of states): 9.0 min on 16 vCPUs (AMD EPYC).", "Together these used 5.7 vCPU-hours and 3 s of an H100."]}}